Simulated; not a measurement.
{"formula": "TbNiSb", "space_group": "F-43m", "property": "surface energy and band edges", "of": {"face": "(1 1 0)", "termination": "TbNiSb, with TbNiSb at 2.24 Å beneath it as cut"}, "method": {"name": "r²SCAN on a slab, with HSE06 for the band edges that are marked so", "program": "our DFT code", "known_error": "In our tests on ten faces, ionisation energies were on average 0.4 eV off in HSE06 and 0.8 in r²SCAN, and up to 1.1 and 1.7 too low (MgO), and seven faces' affinities 0.3 and 0.4 eV off on average, and up to 0.9 and 1.2; the surface energy is untested."}, "notes": ["The slab has no spin, so any moment that Ni would take up at the face is left out.", "The cut breaks 14.1 Tb–Sb (3.17 Å), 7.1 Ni–Sb (2.74 Å) and 7.1 Tb–Ni (2.74 Å) bonds per nm², for the two new faces together.", "The band edges leave out the 4f levels of Tb, which may really lie in the gap and set the ionisation energy or the affinity.", "The slab is bare and stoichiometric. A learned potential (PET-OMat) chose its cut and starting positions, from which r²SCAN relaxed it, with its middle held. A reconstruction may have been missed.", "The values leave out spin–orbit coupling.", "The remaining notes are on the crystal's structure and ground state.", "Tb is calculated as trivalent, with its 4f electrons held in the core, so their moment and levels are left out. Its PAW file is pslibrary's, regenerated with an added f projector that was set by agreement with VASP.", "The ground state's values with spin–orbit coupling are our DFT code's without it, plus the changes that VASP finds in r²SCAN, since our DFT code can't add it with our PAW files that hold 4f electrons in the core."], "caution": "The crystal's structure or ground state is in some doubt; see the notes after the results.", "values": {"surface_energy_J_per_m2": 1.37, "ionisation_energy_eV": 3.73, "electron_affinity_eV": 3.29, "ionisation_energy_hse06_eV": 3.71, "electron_affinity_hse06_eV": 3.25, "gap_at_face_eV": 0.43, "tensile_surface_stress_averaged_over_directions_N_per_m": 1.1, "outer_atoms_move_out_from_slab_middle_A": {"Tb": -0.03, "Ni": -0.23, "Sb": 0.08}}, "structure": {"cell": {"a": 6.333}, "sites": [["Tb", "4a", 0, 0, 0], ["Ni", "4c", 0.25, 0.25, 0.25], ["Sb", "4b", 0.5, 0.5, 0.5]], "relaxed_in": "r²SCAN", "starting_structure": "a measured one from the Crystallography Open Database", "slab": {"atoms": 30, "thickness_A": 22.4, "surface_cell": {"a": 4.48, "b": 6.33, "gamma": 90.0}}}, "ground_state": {"method": "r²SCAN", "program": "our DFT code", "energy_above_hull_meV_per_atom": 0, "magnetic_order_without_4f_moments": "none"}, "notes_on_the_results": {"notes": ["The remaining notes are on the crystal's structure and ground state.", "Learned potentials relaxed some other structures of this formula and put them higher, and DFT didn't calculate them, so one may still be lower.", "Without spin–orbit coupling, a narrow gap in r²SCAN of a compound of Sb, Te, Hg or Tl can be too wide as well as too narrow."]}, "run_times": {"this_property": ["The learned potential PET-OMat, first guess at the structure, which DFT may not use (3 atoms): 10 s on 4 vCPUs (AMD EPYC).", "The learned potential PET-OMat, screening and relaxations of candidate slabs, 3 runs (at most 128 atoms): from 21 s (1 face) to 61 s (8 faces) on 16 vCPUs (Intel Xeon), summing to 1.8 min.", "Our DFT code, r²SCAN relaxation in a fixed cell, 10 runs (cell with vacuum): from 13 s (15 atoms, 25 k-points, 5 steps) to 49 s (42 atoms, 36 k-points, 2 steps) on 16 vCPUs (AMD EPYC), summing to 4.8 min.", "Our DFT code, r²SCAN relaxation in a fixed cell (12 atoms, 25 k-points, cell with vacuum, 4 steps): 22 s on 4 vCPUs (Intel Xeon).", "Our DFT code, r²SCAN single point, 14 runs: from 11 s (3 atoms, 490 k-points) to 1.7 min (6 atoms, 1,701 k-points) on 4 vCPUs (Intel Xeon), summing to 11 min.", "Our DFT code, r²SCAN single point, 8 runs (cell with vacuum): from 30 s (18 atoms, 169 k-points) to 85 s (42 atoms, 81 k-points) on 16 vCPUs, summing to 6.7 min.", "Our DFT code, r²SCAN single point with band energies, 3 runs (cell with vacuum): from 57 s (30 atoms, 35 k-points, bands at 26 k-points) to 1.7 min (42 atoms, 81 k-points, bands at 16 k-points) on 16 vCPUs (AMD EPYC), summing to 3.7 min.", "Our DFT code, r²SCAN single point with band energies, 2 runs (3 atoms, bands at 1 k-point): 5 s (6×6×6 k-mesh) and 5 s (7×7×7 k-mesh) on 4 vCPUs (Intel Xeon).", "Our DFT code, HSE06 single point with band energies (3 atoms, 6×6×6 k-mesh, bands at 1 k-point): 18 s on 16 vCPUs (AMD EPYC).", "Our DFT code, HSE06 single point, 4 runs (cell with vacuum): from 3.0 min (12 atoms, 25 k-points) to 88 min (30 atoms, 16 k-points) on 16 vCPUs, summing to 1.8 h.", "Together these used 35 vCPU-hours.", "These runs were for 4 cuts of its faces together."]}}